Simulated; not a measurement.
{"formula": "KMoO3(IO3)", "space_group": "P2_1/c", "property": "core-level binding energy in X-ray photoemission", "of": {"line": "K 2p3/2"}, "method": {"name": "HSE06 without the valence electrons' spin–orbit coupling, with a core electron taken out of one atom in a supercell of 72 atoms, and the valence electrons relaxed (ΔSCF)", "program": "dft", "known_error": "In our tests without moments, this calculation in HSE06 missed 25 measured lines of B to Ti by 0.45 eV on average, mostly on the low side."}, "notes": ["The hole leaves the supercell charged. The DFT code adds 0.55 eV for its periodic images, with the electrons' permittivity of 3.0 to 4.1 that it gives in r²SCAN.", "Counted from the valence band's top, an energy tells as much of that top as of the atom's charge, and a spectrum that is counted from the Fermi level would lie higher.", "The energies are the calculation's own, with no measured line to set their scale. In the supercell, the DFT code's search for a lower state of the electrons was off. Satellites, vibrations and surfaces are left out.", "The remaining notes are on the crystal's structure and ground state.", "In a wide-gap oxide of Ti, V, Nb, Ta, Mo or W, the gap in r²SCAN is typically 0 to 15% below the measured edge of absorption, by our tests."], "structure": {"cell": {"a": 7.536, "b": 7.497, "c": 10.77, "beta": 112.26}, "sites": [["K", "4e", 0.0847, 0.2302, 0.4259], ["Mo", "4e", 0.4889, 0.4984, 0.2199], ["I", "4e", 0.3092, 0.6756, 0.4552], ["O", "4e", 0.0651, 0.7145, 0.3519], ["O", "4e", 0.2703, 0.5473, 0.589], ["O", "4e", 0.268, 0.5693, 0.1011], ["O", "4e", 0.3487, 0.0259, 0.8678], ["O", "4e", 0.3555, 0.0505, 0.3566], ["O", "4e", 0.4717, 0.2421, 0.6981]], "relaxed_in": "r²SCAN", "starting_structure": "a calculated one from the Materials Project"}, "values": {"binding_energy_from_the_valence_band_top_eV": 288.89, "counted_from": "the valence band's top"}, "ground_state": {"method": "r²SCAN", "program": "dft", "energy_above_hull_meV_per_atom": 0, "magnetic_order": "none"}, "notes_on_the_results": {"notes": ["The same calculation in plain r²SCAN gives 292.19 eV. Part of that difference is the core's own, and alike in all of the element's crystals."]}, "run_times": {"this_property": ["HSE06 single point (36 atoms, 18 k-points): 46 s on 16 vCPUs (AMD EPYC).", "r²SCAN DFPT permittivity and Born charges with their ground state (36 atoms, 3×3×3 k-mesh, further k-points of its own for the field's response): 66 s on 16 vCPUs (AMD EPYC).", "pydefect, image-charge correction: 2 s on 4 vCPUs (AMD EPYC).", "HSE06 ΔSCF core-level binding energy from a ground state and a spin-polarised core-hole run (72 atoms, 9 k-points): 54 min on 32 vCPUs (Intel Xeon).", "r²SCAN single point (36 atoms, 18 k-points): 10 s on 4 vCPUs (AMD EPYC).", "r²SCAN ΔSCF core-level binding energy from a ground state and a spin-polarised core-hole run (72 atoms, 9 k-points): 4.1 min on 16 vCPUs (Intel Xeon).", "Together these used 31 vCPU-hours."]}}